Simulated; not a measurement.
{"property": "how strain changes a point defect's energies", "host": "orthorhombic NiSi", "formula": "NiSi", "defect": "Zr on a site of Ni", "symbol": "Zr_Ni", "method": "Plane-wave PAW DFT, in a supercell of 96 sites with 4×4×4 k-points, Methfessel–Paxton smearing of 0.2 eV and the defect's own symmetry, at 0 K and without vibrations, dispersion or spin–orbit coupling. It started on that site and was rattled and relaxed, and no other site was searched. PBEsol relaxed the atoms to 0.005 eV/Å without strain, and to 0.01 at each strain of the series. r²SCAN and RPBE each moved the atoms again, without strain. Each method has its own lattice and elastic constants, and its cutoff's middle is 390 eV in PBEsol, 570 eV in r²SCAN and 390 eV in RPBE. Each relaxed cell was searched for lower electronic states of that symmetry. A strained one starts from the unstrained structure and magnetic order, so another form may come lower under strain. Dipoles come from the stress less the perfect supercell's, averaged over the defect's own symmetry.", "known_error": "On about 4×4×4 k-points the main method (PBEsol, or RPBE in Fe, Co and Ni) missed 63 measured volumes of solutes and vacancies in elemental metals by just over 25% of their mean size on average, with every clear sign right, which narrowly fails a mark that was set beforehand. It was worst in iron and for both vacancies that were checked, whose contractions came out about twice the measured ones. No compound was checked. The series' departures from straight lines depend on the k-mesh, and are unsure.", "definitions": "Strain and stress are positive in tension. The conventional cell's a lies along x and its b in the plane of x and y, and tensors are listed as xx, yy, zz, yz, xz and xy. The elastic dipole is minus the formation energy's slope in the strain, with the atoms' chemical potentials fixed. The relaxation volume is that energy's slope in the pressure, where 1 Å³ is 6.24 meV/GPa. It's the crystal's change of volume at a fixed number of sites. An atom's listed neighbours are only its nearest, and may leave out bonds that are over about a tenth longer. Under biaxial strain the crystal is a film on the named plane with a free face, and under uniaxial stress a bar along the named direction with free sides, both by linear elasticity.", "notes": ["In this host the slopes under biaxial strain or uniaxial stress depend on the k-mesh, and are rough. In four repeats on a finer k-mesh in this host, a slope under biaxial strain or uniaxial stress moved by 12 to 43% of its record's largest."], "host_crystal": {"space_group": "Pnma", "a_b_c_Å": {"PBEsol": [5.099, 3.359, 5.511], "r²SCAN": [5.111, 3.345, 5.568], "RPBE": [5.213, 3.378, 5.667]}, "volume_per_atom_Å3": {"PBEsol": 11.8, "r²SCAN": 11.9, "RPBE": 12.48}, "bulk_modulus_GPa": {"PBEsol": 182, "r²SCAN": 179, "RPBE": 156}, "elastic_constants_in_PBEsol_GPa": {"C11": 294, "C12": 178, "C13": 100, "C22": 244, "C23": 165, "C33": 246, "C44": 119, "C55": 142, "C66": 141}}, "structure_in_PBEsol": {"point_group_within_0.04_Å": "m", "in_words": "One Zr has 6 Si at 2.50 to 2.66 Å and 3 Ni at 2.61 to 2.62 Å, and lies 0.33 Å from a site of Ni, which in the perfect crystal has 6 neighbours at a mean 2.33 Å. The host's other largest moves are Si by 0.31 Å, Si by 0.31 Å and Si by 0.30 Å.", "nearest_atoms_Å": ["Zr 0.00 0.00 0.00", "Si -2.05 0.00 -1.43", "Si 1.62 1.92 -0.31", "Si 1.62 -1.92 -0.31", "Ni 2.43 0.00 0.96", "Si -1.14 -1.66 1.65", "Si -1.14 1.66 1.65", "Ni -0.25 1.81 -1.88", "Ni -0.25 -1.81 -1.88", "Si 0.69 0.00 2.57"]}, "Bader_charges_and_volumes_in_PBEsol": "Zr +1.17 e and 12.7 Å³; the perfect host's Ni -0.57 e and 12.2 Å³; the perfect host's Si +0.57 e and 11.4 Å³", "elastic_dipole_eV": {"PBEsol": [17.1, 17.6, 17.8, 0.0, 2.4, 0.0], "r²SCAN": [17.7, 18.1, 19.3, 0.0, 2.2, 0.0], "RPBE": [15.5, 15.4, 17.1, 0.0, 2.0, 0.0]}, "relaxation_volume_Å3": {"PBEsol": 15.4, "r²SCAN": 16.6, "RPBE": 16.6}, "slopes_of_the_formation_energy": {"meV_per_%_of_biaxial_strain": {"(0 0 1)": {"PBEsol": -155, "r²SCAN": -167, "RPBE": -139}}, "meV_per_%_of_strain_under_uniaxial_stress": {"[1 0 0]": {"PBEsol": -51, "r²SCAN": -55, "RPBE": -47}}}, "agreement_of_the_methods": "Each of the defect's volumes and slopes has 3 methods. Of the 3 that aren't close to zero, they agree on every sign, and their range is a median 15% of the largest size.", "series_in_PBEsol": {"hydrostatic_pressure": {"volume_change_%": [-1.5, 0.0, 1.5], "pressure_GPa": [2.82, 0.0, -2.63], "defect": {"change_in_formation_energy_meV": [267, 0, -259], "mean_distance_from_Zr_to_its_6_nearest_Si_Å": [2.559, 2.571, 2.583]}}, "biaxial_strain_on_(0 0 1)": {"strain_%": [-2.0, -1.0, 0.0, 1.0, 2.0], "stress_GPa": [-6.68, -3.2, 0.0, 2.91, 5.59], "volume_change_per_unit_strain": 0.92, "defect": {"change_in_formation_energy_meV": [269, 145, 0, -162, -328], "mean_distance_from_Zr_to_its_6_nearest_Si_Å": [2.55, 2.56, 2.571, 2.582, 2.594]}}, "uniaxial_stress_along_[1 0 0]": {"strain_%": [-1.0, 0.0, 1.0], "stress_GPa": [-1.74, 0.0, 1.46], "volume_change_per_unit_strain": 0.32, "defect": {"change_in_formation_energy_meV": [53, 0, -54], "mean_distance_from_Zr_to_its_6_nearest_Si_Å": [2.571, 2.571, 2.571]}}}, "run_times": ["PBEsol relaxation, in the DFT code (96 atoms): 24 s on 32 vCPUs (Intel Xeon).", "PBEsol relaxation and search for lower states of the perfect supercell, in the DFT code (96 atoms): 40 s on 32 vCPUs (AMD EPYC).", "PBEsol relaxation and search for lower states, in the DFT code (96 atoms): 200 s on 32 vCPUs (AMD EPYC).", "PBEsol relaxations and searches for lower states under strain of the perfect supercell, in the DFT code, 3 runs (96 atoms): 86 to 167 s each on 32 vCPUs (AMD EPYC).", "PBEsol relaxations and searches for lower states under strain, in the DFT code, 3 runs (96 atoms): 409 to 1,805 s each on 32 vCPUs (AMD EPYC, Intel Xeon).", "r²SCAN relaxation and search for lower states of the perfect supercell, in the DFT code (96 atoms): 93 s on 32 vCPUs (AMD EPYC).", "r²SCAN relaxation and search for lower states, in the DFT code (96 atoms): 427 s on 32 vCPUs (AMD EPYC).", "RPBE relaxation and search for lower states of the perfect supercell, in the DFT code (96 atoms): 44 s on 32 vCPUs (AMD EPYC).", "RPBE relaxation and search for lower states, in the DFT code (96 atoms): 356 s on 32 vCPUs (Intel Xeon)."]}